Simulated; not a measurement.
{"formula": "Sr4Rh3Zn", "space_group": "Pmm2", "property": "electric field gradients and quadrupole couplings", "method": {"name": "r²SCAN", "program": "dft", "known_error": "In our tests on 74 crystals, none a known magnet or with a U, 83 quadrupole couplings lay typically 10% from the measured ones, but small ones can be far off, and in four salts with nearly degenerate d orbitals Fe's Mössbauer splittings were mostly 1.6 to 3 times too large."}, "notes": ["The gradients are for atoms at rest. Vzz is the tensor's principal value of largest size. A coupling is the size of eQVzz/h, for the isotope's tabulated quadrupole moment Q (Stone, IAEA, INDC(NDS)-0833, 2021). A site's number counts its element's sites in the structure's order.", "The gradients are those of the magnetic state, whose order, uneven filling of the orbitals or slight distortion can give a site a gradient or an asymmetry that the structure's symmetry forbids. Where it makes a site's atoms differ, the largest is given. An NQR line leaves out the hyperfine field of that order, which would split it."], "caution": "Some of these results are doubtful; see the notes after them.", "structure": {"cell": {"a": 4.489, "b": 4.609, "c": 10.796}, "sites": [["Sr", "1a", 0, 0, 0], ["Sr", "1b", 0, 0.5, 0.4969], ["Sr", "1c", 0.5, 0, 0.2952], ["Sr", "1d", 0.5, 0.5, 0.7734], ["Rh", "1a", 0, 0, 0.6824], ["Rh", "1b", 0, 0.5, 0.1883], ["Rh", "1c", 0.5, 0, 0.5959], ["Zn", "1d", 0.5, 0.5, 0.0928]], "relaxed_in": "r²SCAN", "starting_structure": "a calculated one from the Alexandria database"}, "values": {"sites": {"Sr1": {"Vzz_1e21_V_per_m2": 4.01, "asymmetry": 0.12, "isotope": "87Sr", "quadrupole_coupling_size_MHz": 29.6, "highest_NQR_line_MHz": 4.92}, "Sr2": {"Vzz_1e21_V_per_m2": 2.02, "asymmetry": 0.46, "isotope": "87Sr", "quadrupole_coupling_size_MHz": 14.9, "highest_NQR_line_MHz": 2.44}, "Sr3": {"Vzz_1e21_V_per_m2": 2.26, "asymmetry": 0.82, "isotope": "87Sr", "quadrupole_coupling_size_MHz": 16.7, "highest_NQR_line_MHz": 2.62}, "Sr4": {"Vzz_1e21_V_per_m2": -2.92, "asymmetry": 0.44, "isotope": "87Sr", "quadrupole_coupling_size_MHz": 21.6, "highest_NQR_line_MHz": 3.54}, "Rh1": {"Vzz_1e21_V_per_m2": 6.44, "asymmetry": 0.02}, "Rh2": {"Vzz_1e21_V_per_m2": 3.7, "asymmetry": 0.43}, "Rh3": {"Vzz_1e21_V_per_m2": 4.29, "asymmetry": 0.0}, "Zn": {"Vzz_1e21_V_per_m2": -7.44, "asymmetry": 0.45, "Vzz_axis": "along a", "isotope": "67Zn", "quadrupole_coupling_size_MHz": 21.9, "highest_NQR_line_MHz": 6.35}}}, "ground_state": {"method": "r²SCAN", "program": "dft", "energy_above_hull_meV_per_atom": 34, "magnetic_order": "antiferromagnetic", "kind_of_order_is_decided_in_this_method": false}, "notes_on_the_results": {"notes": ["At Sr1, Sr2, Sr3, Sr4, Rh1, Rh2 and Rh3, a coarser mesh of k-points may change the gradient by up to a quarter, or by 0.04 × 10²¹ V/m² where it is small.", "Where the asymmetry is near 1, Vzz's sign and axis say little.", "The remaining notes are on the crystal's structure and ground state.", "The magnetic order is undecided, since the lowest states are too close to rank with confidence. DFT often gives a metal weak moments that the real one lacks, so this one's may not be real.", "The ground state leaves out spin–orbit coupling, which is strong on Rh, and can change or remove the moments, and with them the order and any gap."]}, "run_times": {"this_property": ["r²SCAN single point with electric field gradients, 2 runs (16 atoms, spin-polarised): 46 s (216 k-points) and 2.4 min (392 k-points) on 16 vCPUs (AMD EPYC)."]}}